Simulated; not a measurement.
{"series": "Loss of an alkene from NEt2 in M(NEt2)(OMe)3, in the gas", "what_changes": "the central atom, M", "about": "These values are gathered from the members' own records, and the series may have further members that aren't given here. A pair of members is compared in the methods that have both. The methods disagree on it if two put it in opposite orders, each by more than any stated margin, and it's otherwise too close to tell if one is within that margin. Signs are counted likewise. A percentage is null where the mean size is within the margin. Agreement between methods doesn't show that they're right.", "quantities": [{"quantity": "the reaction's enthalpy at 298 K, in kJ/mol", "methods_and_checks": ["Single points, in Gaussian bases, on PBE0-D3(BJ) structures, with shared vibrational and spin–orbit terms. CCSD(T) is in a triple-zeta basis, with MP2's correction to quadruple zeta. A member may never have been made. The check that follows covers only the members that are marked as within it. On 16 measured enthalpies of reductive elimination (of H2, CH4, SiH4 or a halogen, mostly from groups 13 and 14), ωB97M-V is off by a mean of 11 kJ/mol (3.7%), and passes the marks that were set beforehand."], "members": [{"member": "Ti(NEt2)(OMe)3", "ωB97M-V": 79.8, "PBE0-D3(BJ)": 94.4, "r²SCAN-D4": 85.9, "ωB97M(2)": 84.8, "CCSD(T)": 81.4}, {"member": "Zr(NEt2)(OMe)3", "ωB97M-V": 78.1, "PBE0-D3(BJ)": 92.3, "r²SCAN-D4": 84.4, "ωB97M(2)": 81.8, "CCSD(T)": 77.4}, {"member": "Hf(NEt2)(OMe)3", "ωB97M-V": 76.2, "PBE0-D3(BJ)": 90.0, "r²SCAN-D4": 81.2, "ωB97M(2)": 80.4, "CCSD(T)": 74.7}, {"member": "Si(NEt2)(OMe)3", "ωB97M-V": 74.1, "PBE0-D3(BJ)": 86.5, "r²SCAN-D4": 76.7, "ωB97M(2)": 75.5, "CCSD(T)": 70.8}], "agreement": {"margin": 4.0, "all methods": {"on_each_member's_sign": {"agree": 4, "disagree": 0}, "on_each_pair's_order": {"agree": 1, "disagree": 0, "too_close_to_tell": 5}}, "PBE0-D3(BJ) against ωB97M-V": {"on_each_member's_sign": {"agree": 4, "disagree": 0}, "on_each_pair's_order": {"agree": 1, "disagree": 0, "too_close_to_tell": 5}, "mean_difference": 13.8, "mean_absolute_difference_as_percent_of_the_mean_size": 17.8, "mean_absolute_difference_in_changes_between_members_as_percent_of_their_mean_size": null}, "r²SCAN-D4 against ωB97M-V": {"on_each_member's_sign": {"agree": 4, "disagree": 0}, "on_each_pair's_order": {"agree": 1, "disagree": 0, "too_close_to_tell": 5}, "mean_difference": 5.0, "mean_absolute_difference_as_percent_of_the_mean_size": 6.5, "mean_absolute_difference_in_changes_between_members_as_percent_of_their_mean_size": null}, "ωB97M(2) against ωB97M-V": {"on_each_member's_sign": {"agree": 4, "disagree": 0}, "on_each_pair's_order": {"agree": 1, "disagree": 0, "too_close_to_tell": 5}, "mean_difference": 3.58, "mean_absolute_difference_as_percent_of_the_mean_size": 4.6, "mean_absolute_difference_in_changes_between_members_as_percent_of_their_mean_size": null}, "CCSD(T) against ωB97M-V": {"on_each_member's_sign": {"agree": 4, "disagree": 0}, "on_each_pair's_order": {"agree": 1, "disagree": 0, "too_close_to_tell": 5}, "mean_difference": -0.975, "mean_absolute_difference_as_percent_of_the_mean_size": 2.3, "mean_absolute_difference_in_changes_between_members_as_percent_of_their_mean_size": null}}}, {"quantity": "the saddle point's enthalpy over the separate reactants at 298 K, in kJ/mol", "methods_and_checks": ["Single points, in Gaussian bases, on PBE0-D3(BJ) structures, with shared vibrational and spin–orbit terms. CCSD(T) is in a triple-zeta basis, with MP2's correction to quadruple zeta. A member may never have been made. The check that follows covers only the members that are marked as within it. A check on 9 measured activation energies (of β-hydride elimination from alkyls of B, Al and Ga, and of the decay of SiH4, Si2H6 and GeH4) missed its marks, as only 5 gave a saddle in PBE0. With ωB97M-V added for such saddles, 9 of the same cases give one, and ωB97M-V is off by a mean of 10 kJ/mol (6.3%), and most on Si2H6, whose saddle lies under its products. Its changes between like molecules are 83% off, and too few are clear for a verdict."], "members": [{"member": "Ti(NEt2)(OMe)3", "ωB97M-V": 277.7, "PBE0-D3(BJ)": 269.8, "r²SCAN-D4": 261.6, "ωB97M(2)": 277.0, "CCSD(T)": 275.1}, {"member": "Zr(NEt2)(OMe)3", "ωB97M-V": 274.3, "PBE0-D3(BJ)": 268.2, "r²SCAN-D4": 263.7, "ωB97M(2)": 275.2, "CCSD(T)": 273.8}, {"member": "Hf(NEt2)(OMe)3", "ωB97M-V": 274.6, "PBE0-D3(BJ)": 269.0, "r²SCAN-D4": 264.0, "ωB97M(2)": 275.4, "CCSD(T)": 273.5}, {"member": "Si(NEt2)(OMe)3", "ωB97M-V": 285.0, "PBE0-D3(BJ)": 281.6, "r²SCAN-D4": 276.3, "ωB97M(2)": 287.0, "CCSD(T)": 286.3}], "agreement": {"margin": 4.0, "all methods": {"on_each_member's_sign": {"agree": 4, "disagree": 0}, "on_each_pair's_order": {"agree": 3, "disagree": 0, "too_close_to_tell": 3}}, "PBE0-D3(BJ) against ωB97M-V": {"on_each_member's_sign": {"agree": 4, "disagree": 0}, "on_each_pair's_order": {"agree": 3, "disagree": 0, "too_close_to_tell": 3}, "mean_difference": -5.75, "mean_absolute_difference_as_percent_of_the_mean_size": 2.1, "mean_absolute_difference_in_changes_between_members_as_percent_of_their_mean_size": 39.8}, "r²SCAN-D4 against ωB97M-V": {"on_each_member's_sign": {"agree": 4, "disagree": 0}, "on_each_pair's_order": {"agree": 3, "disagree": 0, "too_close_to_tell": 3}, "mean_difference": -11.5, "mean_absolute_difference_as_percent_of_the_mean_size": 4.1, "mean_absolute_difference_in_changes_between_members_as_percent_of_their_mean_size": 63.1}, "ωB97M(2) against ωB97M-V": {"on_each_member's_sign": {"agree": 4, "disagree": 0}, "on_each_pair's_order": {"agree": 3, "disagree": 0, "too_close_to_tell": 3}, "mean_difference": 0.75, "mean_absolute_difference_as_percent_of_the_mean_size": 0.4, "mean_absolute_difference_in_changes_between_members_as_percent_of_their_mean_size": 23.3}, "CCSD(T) against ωB97M-V": {"on_each_member's_sign": {"agree": 4, "disagree": 0}, "on_each_pair's_order": {"agree": 3, "disagree": 0, "too_close_to_tell": 3}, "mean_difference": -0.725, "mean_absolute_difference_as_percent_of_the_mean_size": 0.5, "mean_absolute_difference_in_changes_between_members_as_percent_of_their_mean_size": 34.9}}}]}